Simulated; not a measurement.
{"formula": "Zr3WMn8", "space_group": "P1", "property": "magnetic ground state among collinear orders", "method": {"name": "r²SCAN", "program": "dft", "known_error": "On metals of V to Ni other than oxides and halides in our tests, it told rightly whether a magnet has a net moment or is an antiferromagnet in 82 of 96, made strong magnets' net moments 14% too large on average, and gave moments to 13 of 22 that have no magnetic order. Its competing phases and elements may have used any of our builds. Put on one zero, their energies agreed within 0.13 meV per atom in nine of ten, but about one magnetic run in fifty ended in another state."}, "notes": ["The moments are spins alone, and a site's is that within a sphere whose radius is about 0.4 of its atom's shortest bond.", "A label such as Zr1 counts that element's sites, in the structure's order.", "The values with spin–orbit coupling rest on a further run, with no atom moved and the spins started along c. All the others leave it out.", "Moments that are too large can reverse the polarisation's sign, as they do in iron.", "In our tests r²SCAN made most magnetic metals' net moments too large, a few by over half. A weak moment can be several times too large, and even a large one may not be real.", "r²SCAN's large moments on Mn made several metals' volumes over 5% too large in our tests."], "caution": "Some of these results are doubtful; see the notes after them.", "values": {"magnetic_order": "ferrimagnetic", "kind_of_order_is_decided_in_this_method": false, "net_moment_μB_per_formula_unit": 4.8, "magnetisation_T": 0.3, "site_moments_μB": {"Zr1": -0.13, "Zr2": -0.57, "Zr3": -0.44, "W": 0.06, "Mn4": -3.08, "Mn8": 3.25, "Mn7": -3.18, "Mn3": 3.12, "Mn2": 3.11, "Mn1": 3.16, "Mn6": -3.12, "Mn5": 3.17}, "spin_polarisation_at_fermi_level_percent": -10, "with_spin_orbit": {"sizes_of_spin_moments_μB": {"Zr": {"from": 0.13, "to": 0.56}, "Mn": {"from": 3.08, "to": 3.25}}, "net_spin_moment_μB_per_formula_unit": 4.74}, "without_it_on_the_same_k_points": {"sizes_of_spin_moments_μB": {"Zr": {"from": 0.13, "to": 0.57}, "Mn": {"from": 3.08, "to": 3.25}}, "net_spin_moment_μB_per_formula_unit": 4.78}, "list_of_orders": [{"order": "spins opposed in 2/3 of the Mn–Mn pairs at 2.47 Å, 2/3 at 2.49 Å and 2/3 at 2.63 Å", "energy_meV_per_magnetic_atom": -22}, {"order": "the ground state's order (spins opposed in 2/3 of the Mn–Mn pairs at 2.47 Å, 2/3 at 2.49 Å and half at 2.63 Å)", "energy_meV_per_magnetic_atom": -18.2}, {"order": "spins opposed in 2/3 of the Mn–Mn pairs at 2.47 Å, 1/3 at 2.49 Å and 7/12 at 2.63 Å (0.3 μB on W)", "energy_meV_per_magnetic_atom": -17.6}, {"order": "spins opposed in 1/3 of the Mn–Mn pairs at 2.47 Å, 2/3 at 2.49 Å and 7/12 at 2.63 Å (0.2 μB on W)", "energy_meV_per_magnetic_atom": -17.5}, {"order": "spins opposed in all of the Mn–Mn pairs at 2.47 Å, all at 2.49 Å and half at 2.63 Å (0.5 μB on W)", "energy_meV_per_magnetic_atom": -9.2}, {"order": "spins opposed in all of the Mn–Mn pairs at 2.47 Å, all at 2.49 Å and none at 2.63 Å (0.8 μB on W)", "energy_meV_per_magnetic_atom": 0}]}, "structure": {"cell": {"a": 5.073, "b": 5.11, "c": 8.864, "alpha": 73.61, "beta": 73.61, "gamma": 60.68}, "sites": [["Zr", "1a", 0, 0, 0], ["Zr", "1a", 0.1196, 0.128, 0.6207], ["Zr", "1a", 0.504, 0.5013, 0.4825], ["W", "1a", 0.6223, 0.62, 0.117], ["Mn", "1a", 0.0694, 0.5749, 0.8177], ["Mn", "1a", 0.0874, 0.5533, 0.2987], ["Mn", "1a", 0.0941, 0.0522, 0.2946], ["Mn", "1a", 0.3147, 0.3175, 0.0578], ["Mn", "1a", 0.5702, 0.0746, 0.8144], ["Mn", "1a", 0.5769, 0.5815, 0.814], ["Mn", "1a", 0.5932, 0.0462, 0.3013], ["Mn", "1a", 0.811, 0.8119, 0.5557]], "relaxed_in": "r²SCAN", "starting_structure": "a calculated one from the Alexandria database"}, "ground_state": {"method": "r²SCAN", "program": "dft", "energy_above_hull_meV_per_atom": 90}, "notes_on_the_results": {"notes": ["By their coarse meshes of k-points, the list's energies can be several meV off.", "The polarisation is averaged over about 0.1 eV, and is negative since it favours the minority spin.", "The crystal's relaxation began in space group R3m with 12 atoms in the primitive cell, and didn't keep that symmetry.", "The magnetic order is undecided, since the lowest states are too close to rank with confidence. One of them has a net moment of 5.7 μB per formula unit, and the values are for another. Spins are opposed in all of the Mn2–Mn4 pairs at 2.46 Å and in all of the Mn3–Mn4 pairs at 2.46 Å.", "This is the lowest state found from 50 collinear starts. The list's distances and energies, per Mn, are from rougher runs with fewer k-points, on the structure relaxed from parallel spins. With the two compared states relaxed and with the full k-points, this state lies 63 meV per Mn below the state that parallel spins led to. The order that is lowest in the list has no final run to set against this one, so the pattern of the opposed spins is in doubt. Some spins of a parallel start turned over by themselves, so there is no relaxed parallel state to compare with. The list leaves out further states, from −7.2 up.", "By our own fit to the orders' energies, the couplings compete. So a non-collinear order, which this search leaves out, may be lower.", "This order ends lower than in the list, after a relaxation that strains the crystal by up to 2.1% and shifts atoms by up to 0.12 Å."]}}